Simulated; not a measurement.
{"formula": "Mg3Si4O10(OH)2", "space_group": "P-1", "property": "orbital make-up of the electronic states", "method": {"name": "r²SCAN+rVV10, with Löwdin's projections of the states", "program": "our DFT code", "known_error": "In our tests on 61 crystals, our DFT code and VASP agreed within 0.05 eV on a centre and 1 point on a share nine times in ten, but another choice of orbitals often changes a share by 10 to 60% of itself, and typically moves a centre by 0.1 eV, or by 0.3 for an early metal's d and 0.7 for a metal's p."}, "notes": ["Our DFT code projects the states on free atoms' orbitals, made orthogonal by Löwdin's method, and our own script averages over energy, so counts and shares are approximate.", "A shell's centre is the mean energy of the middle 80% of its filled states, over all its element's atoms, and its marks are the means around their 10% and 90% points. Its count includes its share of the bonds, so a formally empty shell has one too.", "What a shell has below the lowest energy that is counted, as in the 2s bands of N, O and F, is left out, so its count can be short.", "Energies are from the valence-band top, and states are counted down to −12 eV. A shell may have gaps between its marks, so its centre is a mean and needn't be a level. Weight in a distant band can pull a mark far out, and the centre too.", "The shares of the highest filled and the lowest empty state are means over any states that are degenerate with them. Those within 0.3 eV can differ, since a flatter band nearby can outweigh that state.", "The remaining notes are on the crystal's structure and ground state.", "The gap in r²SCAN+rVV10 is typically 20 to 30% too narrow, by our tests."], "caution": "Some of these results are doubtful; see the notes after them.", "values": {"filled_shells": {"H 1s": {"electrons_per_atom": 0.3, "centre_eV": -5.02, "lower_mark_eV": -5.8, "upper_mark_eV": -3.3}, "Si 3p": {"electrons_per_atom": 0.9, "centre_eV": -4.33, "lower_mark_eV": -6.6, "upper_mark_eV": -2.0}, "O 2p": {"electrons_per_atom": 5.3, "centre_eV": -2.35, "lower_mark_eV": -5.8, "upper_mark_eV": -0.4}}, "shares_within_0.3_eV_of_the_valence_band_top_percent": {"O 2p": 98, "the rest": 2}, "shares_within_0.3_eV_of_the_conduction_band_bottom_percent": {"H 1s": 17, "Si 3p": 4, "O 2p": 4, "the rest": 75}, "shares_of_the_highest_filled_state_percent": {"O 2p": 98, "the rest": 1}, "shares_of_the_lowest_empty_state_percent": {"H 1s": 17, "Si 3p": 3, "O 2p": 2, "the rest": 78}}, "structure": {"cell": {"a": 5.274, "b": 5.273, "c": 9.343, "alpha": 84.03, "beta": 79.78, "gamma": 60.15}, "sites": [["Mg", "1a", 0, 0, 0], ["Mg", "2i", 0.3334, 0.3334, 0.9998], ["H", "2i", 0.0649, 0.3403, 0.7808], ["Si", "2i", 0.2464, 0.9888, 0.2952], ["Si", "2i", 0.4206, 0.6781, 0.7048], ["O", "2i", 0.0335, 0.3379, 0.8854], ["O", "2i", 0.1044, 0.8795, 0.6466], ["O", "2i", 0.2987, 0.9958, 0.1188], ["O", "2i", 0.3689, 0.6717, 0.8812], ["O", "2i", 0.3633, 0.1849, 0.3555], ["O", "2i", 0.4282, 0.6532, 0.3535]], "relaxed_in": "r²SCAN+rVV10", "starting_structure": "a measured one from the Crystallography Open Database"}, "ground_state": {"method": "r²SCAN+rVV10", "program": "our DFT code", "energy_above_hull_meV_per_atom": 0, "magnetic_order": "none"}, "notes_on_the_results": {"notes": ["The rest of the states lies in shells that aren't named, such as most elements' outer s, or in no orbital, as between the atoms. At the conduction-band bottom it is so large that the named shells are a poor description. Most metals' empty p shells aren't projected on, so their neighbours' counts and shares take in part of that weight."]}, "run_times": {"this_property": ["Our DFT code, r²SCAN+rVV10 single point with density of states (21 atoms, 108 k-points, 864-point k-mesh for the density of states): 42 s on 16 vCPUs (AMD EPYC)."]}}